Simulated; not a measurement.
{"formula": "Rb2MgBe2Se4", "space_group": "C2/m", "property": "refractive index and optical absorption", "method": {"name": "r²SCAN by independent particles, moved to HSE06's gap, without excitons, local fields, phonons or spin–orbit coupling", "program": "dft", "known_error": "In our tests on 54 crystals with direct gaps over 1.2 eV, it missed the refractive index measured below the gap by 3% on average, while Abbe numbers were about a quarter too high, and absorption near the edge was often only half the measured."}, "notes": ["The onsets share the error of HSE06's gap. In our tests on 150 semiconductors to which it gave 1 to 4 eV, HSE06 missed the measured gap by 0.3 eV on average, and was up to about 1 eV too narrow in ionic ones.", "The remaining notes are on the crystal's structure and ground state.", "The gap in r²SCAN is typically 20 to 30% too narrow, by our tests."], "structure": {"cell": {"a": 15.083, "b": 3.852, "c": 7.878, "beta": 108.5}, "sites": [["Rb", "4i", 0.127, 0, 0.5336], ["Mg", "2a", 0, 0, 0], ["Be", "4i", 0.3252, 0, 0.024], ["Se", "4i", 0.2065, 0, 0.1529], ["Se", "4i", 0.4688, 0, 0.2099]], "relaxed_in": "r²SCAN", "starting_structure": "a calculated one from the Alexandria database"}, "values": {"refractive_index_at_long_wavelengths": 2.15, "electronic_permittivity": 4.64, "refractive_index_at_589_nm": 2.24, "refractive_index_at_589_nm_by_polarisation": {"nearly perpendicular to the ab plane": 2.2, "along b": 2.25, "at 3° from a": 2.26}, "birefringence_at_long_wavelengths": 0.049, "birefringence_at_589_nm": 0.056, "abbe_number": 19, "onset_of_direct_absorption_at_1_per_μm_eV": 3.74, "onset_above_band_gap_eV": 0.22, "onset_of_direct_absorption_at_10_per_μm_eV": 4.65, "direct_absorption_at_589_nm_per_μm": 0, "efficiency_of_an_ideal_solar_cell_0.5_μm_thick_by_direct_absorption_percent": 0.5}, "ground_state": {"method": "r²SCAN", "program": "dft", "energy_above_hull_meV_per_atom": 31, "magnetic_order": "none"}, "notes_on_the_results": {"notes": ["Every transition is moved up by 0.32 eV, which makes the least direct gap 3.53 eV, as in HSE06. That is also its band gap.", "The transition across r²SCAN's least direct gap, at Γ, is forbidden or nearly so: its Kane energy 2|p|²/m is under 0.01 eV. The first transition at that point whose mean Kane energy is 1 eV or more lies 0.10 eV higher.", "Some polarisation reaches 1 per μm at 3.64 eV, and at 4.09 eV all of them do, a spread of 0.45 eV. The first polarisation lies along b and the last at 41° from a, 90° apart.", "Up to 11 eV, the mean ε₂, smoothed by 0.1 eV, has a peak of 9.4 at 7.4 eV."]}, "run_times": {"this_property": ["HSE06 single point with band energies (9 atoms, 30 k-points, bands at 5 k-points): 7 s on 16 vCPUs (AMD EPYC).", "r²SCAN single point with independent-particle optics (9 atoms, 80 k-points, 89 bands, k·p interpolation between the k-points): 59 s on 4 vCPUs (Intel Xeon).", "r²SCAN single point with independent-particle optics (9 atoms, 80 k-points, 1 k-point for the optics, 19 empty bands): 21 s on 4 vCPUs (Intel Xeon).", "Together these used 7.2 vCPU-minutes."]}}